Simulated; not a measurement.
{"formula": "LaTaSe3", "space_group": "C2/m", "property": "Bader charges", "method": {"name": "r²SCAN, with Bader's analysis of the density", "program": "our DFT code", "known_error": "In our tests on over 100 crystals, our DFT code's and VASP's mean charges of an element differed by 0.01 e in the median, and by about 0.3 e at most, in perchlorates, where our DFT code's match a calculation with all the electrons."}, "notes": ["Sites are numbered by element in the order of the structure's list, and are given only where an element's atoms differ by 0.05 e or more.", "A Bader charge is not an oxidation state: in a salt it's usually smaller, and in an alloy it also counts how the atoms share the space.", "Our own script averages the atoms' charges, and gives any maximum of the density on a bond between two like atoms of a non-metal or metalloid to those atoms.", "Electrons between the atoms, as in an electride, count as an atom's unless the density has a maximum there.", "The values leave out spin–orbit coupling."], "structure": {"cell": {"a": 15.09, "b": 3.819, "c": 8.493, "beta": 93.66}, "sites": [["La", "4i", 0.1031, 0, 0.396], ["Ta", "4i", 0.2933, 0, 0.1167], ["Se", "4i", 0.1252, 0, 0.0245], ["Se", "4i", 0.2484, 0, 0.6747], ["Se", "4i", 0.4437, 0, 0.3266]], "relaxed_in": "r²SCAN", "starting_structure": "a calculated one from the Alexandria database"}, "values": {"mean_charges_e": {"La": 1.74, "Ta": 1.46, "Se": -1.07}, "charges_of_unlike_sites_e": {"Se1": -0.95, "Se2": -1.12, "Se3": -1.13}, "mean_basin_volumes_Å3": {"La": 21.3, "Ta": 14.8, "Se": 28.7}}, "ground_state": {"method": "r²SCAN", "program": "our DFT code", "energy_above_hull_meV_per_atom": 88, "magnetic_order": "none"}, "run_times": {"this_property": ["Our DFT code, r²SCAN single point with Bader charges (10 atoms, 400 k-points): 22 s on 16 vCPUs (Intel Xeon)."]}}